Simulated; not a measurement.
{"formula": "CdFeCl14", "space_group": "P1", "property": "refractive index and optical absorption", "method": {"name": "r²SCAN+rVV10 by independent particles, moved to HSE06's gap, without excitons, local fields, phonons or spin–orbit coupling", "program": "dft", "known_error": "We have no test on magnets, and in our tests on 54 other crystals with direct gaps over 1.2 eV, it missed the refractive index measured below the gap by 3% on average."}, "notes": ["HSE06 can hold up moments and open a false gap in a compound that is really a metal, as many with one d electron or a mixed valence are.", "The onsets share the error of HSE06's gap. In our tests on 44 magnetic insulators of 3d metals, HSE06 missed the measured gap, mostly an edge of absorption, by 0.7 eV on average, and was usually too wide.", "The remaining notes are on the crystal's structure and ground state.", "DFT overbinds the Cl₃⁻ ion. In our test of the free ion, Cl⁻ and Cl₂ bind by 1.07 eV in CCSD(T), but by 1.50 in r²SCAN and 1.29 in HSE06. So a crystal that holds it can seem more stable than it is, by about that difference for each ion. In our tests on three salts of Br₃⁻ and I₃⁻, which are measured from the solid halogens, r²SCAN and HSE06 differed by under 0.1 eV, against 0.6 to 0.7 for those of F₃⁻.", "Without a U, the gap in r²SCAN+rVV10 of a compound with moments on an open d shell can be several times too narrow.", "r²SCAN+rVV10 can choose the wrong magnetic order, or give one to a crystal that really has none."], "caution": "Some of these results are doubtful; see the notes after them.", "structure": {"cell": {"a": 6.924, "b": 7.142, "c": 10.941, "alpha": 72.89, "beta": 75.07, "gamma": 62.04}, "sites": [["Cd", "1a", 0, 0, 0], ["Fe", "1a", 0.2567, 0.7554, 0.7411], ["Cl", "1a", 0.1128, 0.4737, 0.5349], ["Cl", "1a", 0.219, 0.1978, 0.101], ["Cl", "1a", 0.3764, 0.8927, 0.8511], ["Cl", "1a", 0.4328, 0.4043, 0.7737], ["Cl", "1a", 0.2722, 0.9141, 0.5403], ["Cl", "1a", 0.516, 0.5532, 0.3868], ["Cl", "1a", 0.5261, 1.0036, 0.1502], ["Cl", "1a", 0.6364, 0.4556, 0.2132], ["Cl", "1a", 0.7901, 0.3869, 0.9813], ["Cl", "1a", 0.819, 0.9577, 0.3892], ["Cl", "1a", 0.6863, 0.093, 0.5471], ["Cl", "1a", 0.8416, 0.4446, 0.6431], ["Cl", "1a", 0.9938, 0.7389, 0.2002], ["Cl", "1a", 0.9061, 0.855, 0.8374]], "relaxed_in": "r²SCAN+rVV10", "starting_structure": "a calculated one from the Alexandria database"}, "values": {"refractive_index_at_long_wavelengths": 2.39, "electronic_permittivity": 5.84, "refractive_index_at_589_nm": 1.77, "refractive_index_at_589_nm_by_polarisation": {"at 42° from b": 1.21, "at 25° from a": 1.89, "at 45° from c": 2.2}, "birefringence_at_long_wavelengths": 0.912, "birefringence_at_589_nm": 0.991, "abbe_number": null, "onset_of_direct_absorption_at_1_per_μm_eV": 0.75, "onset_above_band_gap_eV": 0.02, "onset_of_direct_absorption_at_10_per_μm_eV": 0.8, "direct_absorption_at_589_nm_per_μm": 3.8, "efficiency_of_an_ideal_solar_cell_0.5_μm_thick_by_direct_absorption_percent": 22.9}, "ground_state": {"method": "r²SCAN+rVV10", "program": "dft", "energy_above_hull_meV_per_atom": 96, "magnetic_order": "antiferromagnetic"}, "notes_on_the_results": {"notes": ["Every transition is moved up by 0.45 eV, which makes the least direct gap 0.75 eV, as in HSE06. The band gap in HSE06 is 0.73 eV, and without phonons nothing is absorbed between the two.", "The transition across r²SCAN+rVV10's least direct gap is weak: its Kane energy 2|p|²/m is 0.02 eV, as a mean over polarisations. No transition at that point up to 3.0 eV higher has a mean Kane energy of 1 eV. But absorption is strong just above that gap, so the transition across the least direct gap doesn't describe the edge.", "The polarisations' onsets lie close together: their spread, from where one reaches 1 per μm to where all do, is 0.04 eV.", "Up to 8 eV, the mean ε₂, smoothed by 0.1 eV, has peaks of 6.3 at 0.9 eV, 1.5 at 1.6 eV, 5.9 at 4.5 eV and 1.2 at 6.4 eV.", "Light of 589 nm lies above the direct gap, so the index there is the real part of a complex one, which we haven't tested and which can change fast with the wavelength. The mean index rises by 0.2377 from 656 to 486 nm, for an Abbe number of 3.2, which doesn't count, since the crystal absorbs at or near those wavelengths.", "The mean indices, the absorption, its onsets and the efficiency are from n and k averaged over the three principal polarisations, whose permittivities are the eigenvalues of the complex tensor. The electronic permittivity is the mean of those eigenvalues in the static limit, and so needn't be the mean index squared. At 589 nm the three polarisations have indices of 1.22, 1.90 and 2.19, and coefficients 4πk/λ of 7.1, 1.2 and 3.0 per μm. Where the polarisations differ much, a real film or powder can be far from their mean, depending on its grains' size and orientation.", "Sunlight (AM1.5G) offers 59.0 mA/cm² above the band gap of 0.73 eV, of which a film 500 nm thick on a mirror, with no reflection at its front, absorbs 55.1. With only the radiative loss of a perfect absorber with that gap, a film's efficiency would be 22.9%. That is as uncertain as the absorption near the edge.", "The shift exceeds the gap that it corrects, so the strength of the absorption near the edge is uncertain. Where that absorption is strong, the index is uncertain too, even at long wavelengths. In a magnet one shift for all transitions is crude, and those within an ion's own shell, which colour many such crystals, are missing.", "The remaining notes are on the crystal's structure and ground state.", "The crystal's relaxation moved far from the starting structure."]}, "run_times": {"this_property": ["HSE06 single point with band energies, 3 runs (32 atoms, 6 k-points, spin-polarised): from 2.1 min (bands at 6 k-points) to 2.7 min (bands at 7 k-points) on 32 vCPUs (Intel Xeon), summing to 7.3 min.", "PBEsol+U single point, 2 runs (32 atoms, 4 k-points, spin-polarised): 25 to 26 s each on 4 vCPUs (Intel Xeon).", "PBEsol+U search for the lowest filling of the orbitals (32 atoms, 4 k-points, spin-polarised, light settings): 57 s on 4 vCPUs (Intel Xeon).", "r²SCAN+rVV10 single point with independent-particle optics (32 atoms, 48 k-points, 24-point k-mesh for the optics, 304 bands, k·p interpolation between the k-points, spin-polarised): 8.9 min on 16 vCPUs (Intel Xeon).", "r²SCAN+rVV10 single point with independent-particle optics (32 atoms, 48 k-points, 1 k-point for the optics, 51 empty bands, spin-polarised): 4.8 min on 16 vCPUs (Intel Xeon).", "Together these used 7.7 vCPU-hours."]}}